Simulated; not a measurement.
{"material": "Hf0.5Zr0.5O2 with La on 12.5% of the cation sites, Si on 6.25% of the cation sites and compensating vacancies on 3.12% of the O sites, stress-free", "wanted": "its permittivity, stiffness and piezoelectric constants", "series": ["Hf0.5Zr0.5O2 with 4 X on cation sites, 2 Si on cation sites and 2 anion vacancies, in a cell of 32 formula units, stress-free: the element X changes", "Hf0.5Zr0.5O2 with 2n La on cation sites, n Si on cation sites and n anion vacancies, in a cell of 32 formula units, stress-free: the number n changes", "Fluorite oxides with 4 La on cation sites, 2 Si on cation sites and 2 anion vacancies, in a cell of 32 formula units, stress-free: the host changes", "Hf0.5Zr0.5O2 with 4 La on cation sites, 2 X on cation sites and 2 anion vacancies, in a cell of 32 formula units, stress-free: the element X changes"], "method": "Plane-wave PAW DFT in our DFT code, at 0 K, in a neutral periodic cell of 32 formula units, Hf13Zr13La4Si2O62, with a smooth cutoff centred at 570 eV (510 in HSE06). Structures were searched with the learned potential PET-MAD, and relaxed on the forces of r²SCAN+rVV10. The cations are in one fixed quasi-random arrangement. Vacancies and guest anions are on the lowest sites that a search of each stress-free phase found. The search for the tetragonal phase leans against forms in which Hf and Zr lose their eighth bond, so such a form can lie lower. The cell's edges are relaxed and its angles held, but for the monoclinic one. Values in r²SCAN, PBEsol, LDA and HSE06 are each relaxed again in that functional, on its own lattice. Gaps are between the last filled and the first empty level on four k-points that include Γ, after a search for lower electronic states. Optical permittivities and Born charges are by perturbation theory, on k-points that our DFT code refines. The ions' harmonic response, the stiffness and the Berry phases are by finite differences on the k-point (¼, ¼, ¼), and in HSE06 on those four points.", "definitions": "Permittivities are relative and at fixed strain, stiffnesses are at fixed field, and piezoelectric constants are the proper ones. All are those of one domain, with no part from moving walls, hopping defects or a change of phase. Axes 1, 2 and 3 are x, y and z, which lie along or near each cell's a, b and c. In the polar phase a is the long axis, and c points along the polarisation as counted from the fluorite structure. The tetragonal phase has a cell like the fluorite's, and its fourfold axis is that of its largest shift, which is usually a. d33f is along c, with the plane across it clamped. A mean is a third of the trace. The effective polar frequency is that at which one vibration with all the Born charges' strength would give the ions' part of the permittivity. The shifts are means along axis 3, for a field or a strain along it, and linearity is tested only there. Coordinations are Hoppe's effective ones.", "known_errors": ["Mean errors of r²SCAN+rVV10 against measurements at room temperature, with marks that were set beforehand: monoclinic and polar fluorites' static permittivity, 17% on 4 values (mark 25%); bulk yttria-stabilised zirconia's static permittivity, 21% on 4 values (mark 20%) and 44% on 1 change with doping, which misses; doped tetragonal and cubic films' static permittivity, 41% on 6 values (mark 25%), which misses; yttria-stabilised zirconia's optical permittivity, 9% on 1 value (mark 10%).", "For HfO2 and its alloys alone, the sizes were off by these amounts: static permittivity −31 to +145% (8 values).", "For ZrO2 and its alloys alone, the sizes were off by these amounts: static permittivity −11 to +27% (6 values); optical permittivity +9% (1 value).", "Laboratories differ by up to about half on these permittivities. Stiffnesses, piezoelectric constants, strained films and uncompensated vacancies weren't checked against measurements.", "Against denser k-meshes, in one or two doped cells, the semilocal permittivities, stiffnesses and e33 moved by 0.2% at most, and the shears' e by under 2%, but the one k-point splits tetragonal HfO2's two equal principal values by up to 6%.", "In 16 polar cells VASP, along our DFT code's patterns of shifts, differed on average by 2.9% in the ions' part of ε33, 3.7% in e33 and 0.6% in C33.", "In 3 doped hafnias, the standard deviation between two or three quasi-random arrangements was 0 to 2% in the monoclinic phase's mean static permittivity, 1 to 5% in the polar one's, 18 to 39% in the tetragonal one's and 7 to 43% in e33.", "In 5 doped zirconias, the standard deviation between two or three quasi-random arrangements was 0 to 1% in the monoclinic phase's mean static permittivity, 1 to 10% in the polar one's, 2 to 7% in the tetragonal one's and 3 to 32% in e33."], "doubts": ["Some of these results are doubtful; see the notes after them."], "phases": {"polar orthorhombic (Pca2₁)": {"mean_static_permittivity": {"r²SCAN+rVV10": 25.1, "r²SCAN": 25.6, "PBEsol": 27.0, "LDA": 28.8, "HSE06": 24.8}, "static_permittivity_11_22_33": {"r²SCAN+rVV10": [24.6, 24.0, 26.7], "r²SCAN": [24.8, 24.7, 27.3], "PBEsol": [26.5, 25.5, 28.8], "LDA": [26.7, 26.7, 32.8], "HSE06": [23.9, 24.0, 26.6]}, "mean_optical_permittivity": {"r²SCAN+rVV10": 4.64, "r²SCAN": 4.61, "PBEsol": 5.05, "LDA": 5.06, "HSE06": 4.31}, "e33_C_per_m2": {"r²SCAN+rVV10": 0.1, "r²SCAN": 0.39, "PBEsol": 0.21, "LDA": 0.89, "HSE06": 0.56}, "e31_C_per_m2": {"r²SCAN+rVV10": -0.59, "r²SCAN": -0.75, "PBEsol": -0.53, "LDA": 0.62, "HSE06": -0.78}, "e32_C_per_m2": {"r²SCAN+rVV10": -0.99, "r²SCAN": -0.82, "PBEsol": -0.93, "LDA": -0.78, "HSE06": -0.67}, "e15_C_per_m2": {"r²SCAN+rVV10": -0.02, "r²SCAN": -0.1, "PBEsol": 0.05, "LDA": 0.32, "HSE06": -0.1}, "e24_C_per_m2": {"r²SCAN+rVV10": 0.45, "r²SCAN": 0.46, "PBEsol": 0.53, "LDA": 0.8, "HSE06": 0.44}, "d33_pm_per_V": {"r²SCAN+rVV10": 2.2, "r²SCAN": 3.7, "PBEsol": 2.7, "LDA": 5.0, "HSE06": 4.4}, "d31_pm_per_V": {"r²SCAN+rVV10": -2.2, "r²SCAN": -3.8, "PBEsol": -2.4, "LDA": 1.6, "HSE06": -4.5}, "d32_pm_per_V": {"r²SCAN+rVV10": -3.9, "r²SCAN": -3.1, "PBEsol": -3.9, "LDA": -5.3, "HSE06": -2.5}, "d15_pm_per_V": {"r²SCAN+rVV10": 0.4, "r²SCAN": -2.7, "PBEsol": 1.7, "LDA": 10.7, "HSE06": -3.6}, "d24_pm_per_V": {"r²SCAN+rVV10": 7.7, "r²SCAN": 8.5, "PBEsol": 10.2, "LDA": 16.1, "HSE06": 8.6}, "d33f_pm_per_V": {"r²SCAN+rVV10": 0.0, "r²SCAN": 1.05, "PBEsol": 0.37, "LDA": 2.88, "HSE06": 1.7}, "C11_C22_C33_GPa": {"r²SCAN+rVV10": [293, 294, 316], "r²SCAN": [277, 294, 306], "PBEsol": [279, 287, 302], "LDA": [288, 303, 312], "HSE06": [270, 300, 304]}, "C23_C13_C12_GPa": {"r²SCAN+rVV10": [106, 110, 118], "r²SCAN": [106, 103, 111], "PBEsol": [102, 105, 113], "LDA": [106, 101, 120], "HSE06": [103, 95, 106]}, "C44_C55_C66_GPa": {"r²SCAN+rVV10": [59, 49, 54], "r²SCAN": [57, 47, 53], "PBEsol": [54, 43, 50], "LDA": [55, 45, 57], "HSE06": [57, 47, 54]}, "Hill_bulk_and_shear_moduli_GPa": {"r²SCAN+rVV10": [169, 66], "r²SCAN": [164, 64], "PBEsol": [161, 61], "LDA": [165, 64], "HSE06": [161, 64]}, "gap_eV": {"r²SCAN+rVV10": 4.18, "r²SCAN": 4.24, "PBEsol": 3.7, "LDA": 3.63, "HSE06": 5.4}, "lattice_constants_A": {"r²SCAN+rVV10": [5.347, 5.11, 5.128], "r²SCAN": [5.365, 5.127, 5.143], "PBEsol": [5.334, 5.105, 5.121], "LDA": [5.28, 5.064, 5.078], "HSE06": [5.357, 5.122, 5.14]}, "what_explains_them_in_r²SCAN+rVV10": {"volume_per_cation_site_A3": 35.03, "density_g_per_cm3": 7.571, "by_element": {"La": {"coordination": 7.3, "bond_A": 2.445, "bader_charge_e": 2.17, "mean_born_charge_e": 4.24, "shift_against_O_pm_per_MV_per_cm": 1.21, "shift_against_O_pm_per_percent_of_strain": -0.96}, "Hf": {"coordination": 6.2, "bond_A": 2.108, "bader_charge_e": 2.71, "mean_born_charge_e": 5.13, "shift_against_O_pm_per_MV_per_cm": 0.91, "shift_against_O_pm_per_percent_of_strain": -0.46}, "Zr": {"coordination": 6.2, "bond_A": 2.132, "bader_charge_e": 2.68, "mean_born_charge_e": 5.28, "shift_against_O_pm_per_MV_per_cm": 1.1, "shift_against_O_pm_per_percent_of_strain": 0.23}, "Si": {"coordination": 4.3, "bond_A": 1.69, "bader_charge_e": 3.31, "mean_born_charge_e": 3.73, "shift_against_O_pm_per_MV_per_cm": 0.25, "shift_against_O_pm_per_percent_of_strain": 0.1}, "O": {"coordination": 2.9, "bond_A": 2.078, "bader_charge_e": -1.38, "mean_born_charge_e": -2.58}}, "largest_shear_stress_that_the_held_shape_leaves_GPa": 1.4, "anions'_mean_polar_shift_A": 0.219, "vacancies'_and_guest_anions'_sites": [{"what": "anion vacancy", "bonded_sites": ["Hf", "Hf", "Hf", "Zr"], "nearest_dopant_A": 4.2, "nearest_vacancy_A": 5.4}, {"what": "anion vacancy", "bonded_sites": ["Hf", "La", "Zr"], "nearest_dopant_A": 2.1, "nearest_vacancy_A": 5.4}], "effective_polar_frequency_per_cm": 277, "ions'_part_of_the_permittivity_33": {"linear": 22.1, "between fields of ±1 MV/cm": 22.2}, "with_the_ions_clamped": {"e33_C_per_m2": 0.45, "C33_GPa": 414}, "ions'_part_of_e33_C_per_m2": {"linear": -0.35, "between strains of ±0.5%": -0.33}}}, "tetragonal (P4₂/nmc)": {"mean_static_permittivity": {"r²SCAN+rVV10": 26.4, "r²SCAN": 27.6, "PBEsol": 27.0, "LDA": 25.0, "HSE06": 26.5}, "static_permittivity's_principal_values": {"r²SCAN+rVV10": [24.3, 26.3, 28.6], "r²SCAN": [25.2, 28.1, 29.4], "PBEsol": [25.0, 26.7, 29.2], "LDA": [23.1, 24.7, 27.2], "HSE06": [24.5, 26.8, 28.2]}, "mean_optical_permittivity": {"r²SCAN+rVV10": 4.68, "r²SCAN": 4.65, "PBEsol": 5.08, "LDA": 5.09, "HSE06": 4.35}, "Hill_bulk_and_shear_moduli_GPa": {"r²SCAN+rVV10": [191, 60]}, "gap_eV": {"r²SCAN+rVV10": 4.29, "r²SCAN": 4.31, "PBEsol": 3.83, "LDA": 3.82, "HSE06": 5.55}, "lattice_constants_A": {"r²SCAN+rVV10": [5.187, 5.19, 5.136], "r²SCAN": [5.205, 5.206, 5.15], "PBEsol": [5.175, 5.182, 5.128], "LDA": [5.131, 5.135, 5.086], "HSE06": [5.194, 5.198, 5.142]}, "share_of_Hf_and_Zr_with_eight_bonds_of_those_that_vacancies_allow": {"r²SCAN+rVV10": 0.41, "r²SCAN": 0.41, "PBEsol": 0.36, "LDA": 0.46, "HSE06": 0.41}, "what_explains_them_in_r²SCAN+rVV10": {"volume_per_cation_site_A3": 34.57, "density_g_per_cm3": 7.67, "by_element": {"La": {"coordination": 7.6, "bond_A": 2.433, "bader_charge_e": 2.15, "mean_born_charge_e": 4.22, "shift_against_O_pm_per_MV_per_cm": 0.8}, "Hf": {"coordination": 6.8, "bond_A": 2.149, "bader_charge_e": 2.73, "mean_born_charge_e": 5.2, "shift_against_O_pm_per_MV_per_cm": 0.99}, "Zr": {"coordination": 6.5, "bond_A": 2.143, "bader_charge_e": 2.68, "mean_born_charge_e": 5.28, "shift_against_O_pm_per_MV_per_cm": 1.03}, "Si": {"coordination": 4.0, "bond_A": 1.643, "bader_charge_e": 3.31, "mean_born_charge_e": 3.6, "shift_against_O_pm_per_MV_per_cm": 0.81}, "O": {"coordination": 3.1, "bond_A": 2.102, "bader_charge_e": -1.38, "mean_born_charge_e": -2.59}}, "largest_shear_stress_that_the_held_shape_leaves_GPa": 1.2, "anions'_mean_tetragonal_shift_along_a_b_c_A": [0.14, 0.2, 0.01], "vacancies'_and_guest_anions'_sites": [{"what": "anion vacancy", "bonded_sites": ["Hf", "Si", "Zr", "Zr"], "nearest_dopant_A": 2.1, "nearest_vacancy_A": 6.3}, {"what": "anion vacancy", "bonded_sites": ["Hf", "Zr", "Zr", "Zr"], "nearest_dopant_A": 4.2, "nearest_vacancy_A": 6.3}], "effective_polar_frequency_per_cm": 268, "ions'_part_of_the_permittivity_33": {"linear": 23.7, "between fields of ±1 MV/cm": 23.9}}}, "monoclinic (P2₁/c)": {"mean_static_permittivity": {"r²SCAN+rVV10": 19.4, "r²SCAN": 20.0, "PBEsol": 20.4, "LDA": 19.2}, "static_permittivity's_principal_values": {"r²SCAN+rVV10": [17.3, 19.4, 21.5], "r²SCAN": [17.8, 19.8, 22.3], "PBEsol": [18.2, 20.4, 22.5], "LDA": [17.1, 19.5, 21.1]}, "mean_optical_permittivity": {"r²SCAN+rVV10": 4.53, "r²SCAN": 4.49, "PBEsol": 4.9, "LDA": 4.92}, "Hill_bulk_and_shear_moduli_GPa": {"r²SCAN+rVV10": [165, 77]}, "gap_eV": {"r²SCAN+rVV10": 4.25, "r²SCAN": 4.27, "PBEsol": 3.76, "LDA": 3.73}, "lattice_constants_A": {"r²SCAN+rVV10": [5.336, 5.234, 5.209], "r²SCAN": [5.36, 5.254, 5.22], "PBEsol": [5.332, 5.231, 5.202], "LDA": [5.279, 5.185, 5.161]}, "no_value": {"HSE06": "It distorted past our own limits for counting it as that phase. It ended 0.33 Å rms from the pure monoclinic phase, with 4 atoms over 0.7 Å from its sites, and 22% of the way to the polar phase."}, "what_explains_them_in_r²SCAN+rVV10": {"angles_deg": [90.0, 90.0, 98.9], "volume_per_cation_site_A3": 35.93, "density_g_per_cm3": 7.379, "by_element": {"La": {"coordination": 6.5, "bond_A": 2.39, "bader_charge_e": 2.15, "mean_born_charge_e": 4.26, "shift_against_O_pm_per_MV_per_cm": 0.76}, "Hf": {"coordination": 6.4, "bond_A": 2.114, "bader_charge_e": 2.7, "mean_born_charge_e": 5.04, "shift_against_O_pm_per_MV_per_cm": 0.61}, "Zr": {"coordination": 6.3, "bond_A": 2.139, "bader_charge_e": 2.68, "mean_born_charge_e": 5.23, "shift_against_O_pm_per_MV_per_cm": 0.65}, "Si": {"coordination": 4.0, "bond_A": 1.664, "bader_charge_e": 3.3, "mean_born_charge_e": 3.8, "shift_against_O_pm_per_MV_per_cm": 0.3}, "O": {"coordination": 2.9, "bond_A": 2.077, "bader_charge_e": -1.37, "mean_born_charge_e": -2.55}}, "largest_shear_stress_that_the_held_shape_leaves_GPa": 4.0, "vacancies'_and_guest_anions'_sites": [{"what": "anion vacancy", "bonded_sites": ["Hf", "Si", "Zr"], "nearest_dopant_A": 2.1, "nearest_vacancy_A": 8.6}, {"what": "anion vacancy", "bonded_sites": ["Hf", "Hf", "La"], "nearest_dopant_A": 2.2, "nearest_vacancy_A": 8.6}], "effective_polar_frequency_per_cm": 320, "ions'_part_of_the_permittivity_33": {"linear": 15.1, "between fields of ±1 MV/cm": 15.1}}}}, "changes": {"from": "Hf0.5Zr0.5O2, stress-free", "the polar phase's mean static permittivity": {"r²SCAN+rVV10": 2.2, "r²SCAN": 2.0, "PBEsol": 2.8, "LDA": 6.1, "HSE06": 2.1, "methods_agree_on_the_sign": "yes"}, "the polar phase's e33, in C/m²": {"r²SCAN+rVV10": 1.62, "r²SCAN": 1.76, "PBEsol": 1.65, "LDA": 2.5, "HSE06": 1.91, "methods_agree_on_the_sign": "yes"}, "the polar phase's d33 with its plane clamped, in pm/V": {"r²SCAN+rVV10": 3.88, "r²SCAN": 4.53, "PBEsol": 4.19, "LDA": 7.04, "HSE06": 5.02, "methods_agree_on_the_sign": "yes"}, "the tetragonal phase's mean static permittivity": {"r²SCAN+rVV10": -33.8, "r²SCAN": -49.7, "PBEsol": -36.4, "LDA": -21.2, "HSE06": -36.4, "methods_agree_on_the_sign": "yes"}, "the monoclinic phase's mean static permittivity": {"r²SCAN+rVV10": 0.9, "r²SCAN": 1.2, "PBEsol": 1.0, "LDA": 0.7, "methods_agree_on_the_sign": "yes"}}, "r²SCAN+rVV10_structure_of_the_polar_phase": {"cell_A": [[10.693, 0.0, 0.0], [0.0, 10.221, 0.0], [0.0, 0.0, 10.255]], "fractional_positions": {"La": "0.0014 0.9953 0.9839; 0.4959 0.5155 0.5006; 0.5019 0.2375 0.2524; 0.2518 0.5212 0.7636", "Hf": "0.9797 0.0007 0.4978; 0.0118 0.7570 0.2535; 0.9818 0.4905 0.5062; 0.0107 0.2552 0.7427; 0.7228 0.7811 0.4927; 0.7322 0.2603 0.5064; 0.5289 0.7461 0.2300; 0.4855 0.4818 0.0022; 0.4954 0.2542 0.7510; 0.2352 0.0241 0.2364; 0.2414 0.7646 0.0197; 0.2154 0.7648 0.5032; 0.2349 0.2589 0.0036", "Zr": "0.9905 0.7524 0.7344; 0.9900 0.4904 0.0082; 0.0193 0.2658 0.2604; 0.7612 0.9958 0.7396; 0.7712 0.0028 0.2344; 0.7506 0.7479 0.0045; 0.7665 0.4808 0.2545; 0.7276 0.2586 0.9894; 0.4844 0.9798 0.9941; 0.4839 0.0053 0.5104; 0.2660 0.9827 0.7480; 0.2555 0.4964 0.2510; 0.2384 0.2734 0.5162", "Si": "0.7809 0.4747 0.7293; 0.5874 0.6843 0.7793", "O": "0.8543 0.8478 0.8591; 0.8735 0.8590 0.6087; 0.8548 0.8680 0.3680; 0.8844 0.8437 0.1234; 0.0168 0.5906 0.8395; 0.8443 0.5908 0.6285; 0.9244 0.6022 0.3446; 0.8304 0.5895 0.0843; 0.8416 0.3910 0.8594; 0.8810 0.3573 0.6281; 0.8713 0.3568 0.3823; 0.8881 0.3512 0.1260; 0.9114 0.1085 0.8116; 0.8254 0.1012 0.5727; 0.9360 0.0967 0.3229; 0.8258 0.1046 0.0772; 0.6079 0.8250 0.8574; 0.6407 0.9305 0.6029; 0.5831 0.8671 0.3797; 0.6424 0.8835 0.1146; 0.7132 0.6000 0.8290; 0.6001 0.6874 0.6221; 0.6740 0.6429 0.3443; 0.5844 0.6428 0.0708; 0.5847 0.3595 0.8899; 0.6598 0.4017 0.6534; 0.6368 0.3840 0.3772; 0.6399 0.3905 0.1216; 0.6691 0.1438 0.8186; 0.5604 0.1850 0.5672; 0.6810 0.1274 0.3491; 0.5856 0.1336 0.0656; 0.3498 0.8655 0.8891; 0.3585 0.8766 0.5848; 0.3872 0.8498 0.1375; 0.4690 0.5972 0.8239; 0.3168 0.6215 0.5730; 0.4185 0.6046 0.2882; 0.3097 0.5855 0.0242; 0.3543 0.3458 0.8771; 0.3798 0.3690 0.6338; 0.3481 0.3724 0.3787; 0.3722 0.3689 0.1225; 0.4330 0.0811 0.8258; 0.3265 0.1192 0.6037; 0.3972 0.0414 0.3404; 0.3395 0.0991 0.0821; 0.1245 0.8240 0.8663; 0.1134 0.8962 0.6307; 0.1122 0.9018 0.3762; 0.1391 0.8828 0.1357; 0.0744 0.6541 0.5785; 0.1832 0.6716 0.3278; 0.0780 0.6461 0.0983; 0.0947 0.3531 0.8927; 0.1213 0.3938 0.6281; 0.1107 0.4095 0.3772; 0.1332 0.3907 0.1281; 0.1682 0.1217 0.8484; 0.0724 0.1557 0.5816; 0.1805 0.1720 0.3485; 0.1082 0.1432 0.1197"}}, "notes_on_the_results": {"doubts": ["In r²SCAN and HSE06 the polar cell lies 25 to 26% of the way from the pure phase to the monoclinic phase, so its piezoelectric constants can be far from an undistorted one's.", "The methods disagree widely on the polar phase's e33, in C/m²: from 0.1 to 0.89.", "In every method the tetragonal cell has distorted with the cell's own period, and only 36 to 46% of the Hf and Zr that could have eight bonds keep them. That can halve its permittivity."]}, "run_times": ["one phase's search with PET-MAD, and its r²SCAN+rVV10 relaxations in our DFT code, 6 runs (94 atoms): 1,657 to 5,340 s each on 8 vCPUs (AMD EPYC, Intel Xeon).", "r²SCAN+rVV10 relaxations and responses to fields and strains, for 3 phases, in our DFT code (94 atoms): 4,084 s on 16 vCPUs (AMD EPYC).", "the phases relaxed again in r²SCAN, in our DFT code, with steps from PET-MAD (94 atoms): 311 s on 8 vCPUs (AMD EPYC).", "r²SCAN relaxations and responses to fields and strains, for 3 phases, in our DFT code (94 atoms): 2,116 s on 16 vCPUs (AMD EPYC).", "the phases relaxed again in PBEsol, in our DFT code, with steps from PET-MAD (94 atoms): 219 s on 8 vCPUs (AMD EPYC).", "PBEsol relaxations and responses to fields and strains, for 3 phases, in our DFT code (94 atoms): 2,121 s on 16 vCPUs (AMD EPYC).", "the phases relaxed again in LDA, in our DFT code, with steps from PET-MAD (94 atoms): 239 s on 8 vCPUs (AMD EPYC).", "LDA relaxations and responses to fields and strains, for 3 phases, in our DFT code (94 atoms): 1,574 s on 16 vCPUs (AMD EPYC).", "HSE06 relaxations and responses to fields and strains, for 3 phases, in our DFT code (94 atoms): 545 s on one H200."]}